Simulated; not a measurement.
{"formula": "Ce2N2Se", "space_group": "P-3m1", "property": "large polarons", "method": {"name": "r²SCAN, by Fröhlich's model and Feynman's solution of it, from the band masses, the Born charges and the vibrations at Γ", "program": "dft", "known_error": "In our tests on six simple semiconductors and halides, the electrons' coupling lay within 20% of the value that follows from measurements in five (listed by Devreese, arXiv:cond-mat/0004497) and was half of it in CuCl (whose measured phonon we took from memory), and holes, edges of d or f bands and compounds of Pb, Bi or Po weren't tested."}, "notes": ["Spin–orbit coupling is left out. Where an edge is made of the levels of Se, other than s levels, it can change that carrier's mass severalfold, and the other values change with the mass.", "A semilocal functional puts the empty 4f levels of Ce too low, which tends to make the screening too strong. An electron in those levels may really stay on one atom, which the model leaves out.", "Masses are in electron masses, at the polar phonons' energy from each band edge, and α is the Fröhlich coupling. The model leaves out short-range forces, which can trap a carrier whatever its α.", "The remaining notes are on the crystal's structure and ground state.", "The gap in r²SCAN is typically 20 to 30% too narrow, by our tests."], "caution": "Some of these results are doubtful; see the notes after them.", "structure": {"cell": {"a": 3.929, "c": 6.984}, "sites": [["Ce", "2d", "1/3", "2/3", 0.2972], ["N", "2d", "1/3", "2/3", 0.6239], ["Se", "1a", 0, 0, 0]], "relaxed_in": "r²SCAN", "starting_structure": "a calculated one from the Materials Project"}, "values": {"electron_frohlich_coupling": 1.72, "electron_polaron_binding_meV": 94, "electron_polaron_mass_m_e": 6.1, "hole_frohlich_coupling": null, "hole_polaron_binding_meV": null, "hole_polaron_mass_m_e": null, "mean_longitudinal_polar_phonon_meV": 53}, "ground_state": {"method": "r²SCAN", "program": "dft", "energy_above_hull_meV_per_atom": 0, "magnetic_order": "none"}, "notes_on_the_results": {"notes": ["ε∞ is 11.70 and ε₀ is 33.0, and 1/ε∞ − 1/ε₀, as a mean over directions, is 0.0551. The longitudinal polar modes that screen most lie between 23 and 69 meV. One mean stands for them only roughly.", "Electrons, at Γ: the conductivity mass is 4.4, and α uses ⟨√m⟩² = 3.7. Summed over the polar modes, α is 1.72, and with a mean phonon of 53 meV the length √(ħ/2mω) is 4.4 Å. The polaron is bound by 93.9 meV, and its mass is 6.1. So heavy a carrier, with so short a length, may really be a small polaron, which this model doesn't describe.", "Holes, at K: the conductivity mass is 1.4, and α uses ⟨√m⟩² = 1.8. Summed over the polar modes, α is 1.21, and with a mean phonon of 51 meV the length √(ħ/2mω) is 6.4 Å. The polaron is bound by 62.9 meV, and its mass is 1.9. With the band's anisotropy, the coupling adds to the polaron's mass, to first order, as α = 1.69 would in a round band. By direction and band, the masses run from about 0.82 to 41 or more, so one mass stands for them only roughly. Many carriers would lie further from the edge than the band was followed, so the conductivity mass and the polaron's mass are rough. None of these numbers for the holes counts as a value, since in r²SCAN another valley at Γ, or a flat stretch of the band, lies within 0.05 eV of their edge, and the model leaves that out.", "Each band within 0.12 eV of an edge is calculated out to 0.4 Å⁻¹ from it, and interpolated smoothly between the calculated directions. The conductivity mass is from the carriers' mean squared speed in those bands, by Boltzmann's weights. Their kT is set to two fifths of the phonons' energy, so that a parabolic band's current would be carried at that energy.", "For the coupling and the range of masses, a band is taken as a parabola in each direction, which understates α and the polaron's mass where it flattens further out. Where it doesn't reach the phonons' energy, the parabola is fitted where it comes nearest to that, and is rough. In the coupling, a split-off band counts by its Boltzmann factor at 300 K, or is left out if it's over 0.04 eV away and flat in some direction. A polaron's mass is the conductivity mass times the factor that Feynman's whole solution gives for the ellipsoid that best fits its band.", "With so narrow a calculated gap, ε∞ and a light band's mass can be far off, and the polarons' values with them."]}, "run_times": {"this_property": ["r²SCAN DFPT Γ-point phonons, permittivity and Born charges with their ground state (5 atoms, 288 k-points, 288-point k-mesh for the field's response in a reduced basis, 2,160-point k-mesh for the sum of the electric susceptibility): 2.4 min on 16 vCPUs (AMD EPYC).", "r²SCAN single point with band energies, 6 runs (5 atoms, 144 k-points): from 5 s to 7 s (both of those: bands at 3 k-points) on 4 vCPUs (AMD EPYC), summing to 38 s.", "Together these used 41 vCPU-minutes."]}}